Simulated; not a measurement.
{"formula": "HfV14W", "space_group": "Cmmm", "property": "relaxed structure and formation energy", "method": {"name": "r²SCAN", "program": "dft", "known_error": "On magnetic metals in our tests, it missed measured formation enthalpies by 0.08 eV per atom and volumes by 2% on average. Its competing phases and elements may have used any of our builds. Put on one zero, their energies agreed within 0.13 meV per atom in nine of ten, but about one magnetic run in fifty ended in another state."}, "notes": ["A learned potential took the relaxation's first steps, and DFT finished it. No distortion of lower symmetry was looked for, except any that an order of spins or orbitals brings, so the crystal may be unstable against one.", "The values with spin–orbit coupling rest on a further run, with no atom moved and the spins started along c. All the others leave it out.", "The hull is built from a list of measured and predicted phases of these elements, in the same method. Most of those were relaxed by a learned potential and then loosely by DFT, which in a few left the potential's cell as it was.", "In our tests the cohesive energies of 22 transition metals missed by 0.4 eV per atom on average, and a compound carries its elements' errors in proportion.", "The states at the Fermi level are averaged over about 0.1 eV.", "A label such as V1 counts that element's sites, in the structure's order.", "The formation energy is relative to hcp Hf, bcc V and bcc W.", "Our list of phases has no other structure of this formula, so none was compared.", "r²SCAN can give a metal moments that are too large, or that the real one lacks, and can choose the wrong order."], "caution": "Some of these results are doubtful; see the notes after them.", "structure": {"cell": {"a": 6.118, "b": 8.648, "c": 8.59}, "sites": [["Hf", "2a", 0, 0, 0], ["V", "2c", 0.5, 0, 0.5], ["V", "2d", 0, 0, 0.5], ["V", "4e", 0.25, 0.25, 0], ["V", "4f", 0.25, 0.25, 0.5], ["V", "8n", 0, 0.2472, 0.26], ["V", "8o", 0.2595, 0, 0.2625], ["W", "2b", 0.5, 0, 0]], "relaxed_in": "r²SCAN", "before_relaxation": {"source": "a guess, made by putting other elements into a known structure and scaling its cell", "space_group": "Cmmm", "cell": {"a": 6.113, "b": 8.611, "c": 8.581}, "sites": [["Hf", "2a", 0, 0, 0], ["V", "2c", 0.5, 0, 0.5], ["V", "2d", 0, 0, 0.5], ["V", "4e", 0.25, 0.25, 0], ["V", "4f", 0.25, 0.25, 0.5], ["V", "8n", 0, 0.2469, 0.2536], ["V", "8o", 0.2537, 0, 0.2589], ["W", "2b", 0.5, 0, 0]]}}, "values": {"formation_energy_eV_per_atom": 0.038, "energy_above_hull_meV_per_atom": 57, "cohesive_energy_eV_per_atom": 4.95, "band_gap_eV": 0.0, "states_at_fermi_level_per_eV_per_atom": 1.25, "unenhanced_sommerfeld_coefficient_mJ_per_K2_per_mol_of_atoms": 2.94, "density_g_per_cm3": 7.86, "volume_Å3_per_atom": 14.2, "magnetic_order": "antiferromagnetic", "net_moment_μB_per_formula_unit": 0.0, "formation_energy_with_spin_orbit_eV_per_atom": 0.037, "band_gap_with_spin_orbit_eV": 0.0, "states_at_fermi_level_with_spin_orbit_per_eV_per_atom": 1.25, "dimensions_of_bonding": 3, "is_polar": false, "nearest_neighbours_Å": {"V–V": 2.52, "Hf–V": 2.65, "V–W": 2.65}, "neighbours": {"Hf": "12 V (4 at 2.65, 4 at 2.76 and 4 at 3.09 Å) and 2 W at 3.06 Å", "V1, V2 and V4": "14 V (8 at 2.52 to 2.65 and 6 at 2.97 to 3.06 Å)", "V3": "2 Hf at 2.65 Å, 2 W at 2.65 Å and 10 V (4 at 2.71, 2 at 3.06 and 4 at 3.12 Å)", "V5": "12 V at 2.57 to 3.06 Å, 1 Hf at 3.09 Å and 1 W at 3.13 Å", "V6": "12 V at 2.52 to 3.18 Å, 1 W at 2.69 Å and 1 Hf at 2.76 Å", "W": "12 V (4 at 2.65, 4 at 2.69 and 4 at 3.13 Å) and 2 Hf at 3.06 Å"}, "energy_above_that_mixture_meV_per_atom": 57}, "notes_on_the_results": {"notes": ["In its magnetic order, a distortion shifts atoms by up to 0.03 Å, which is averaged out in the structure that is given."]}, "run_times": {"relaxation_and_ground_state": ["The learned potential PET-OMat, first guess at the structure, which DFT may not use (16 atoms): 10 s on 4 vCPUs (AMD EPYC).", "r²SCAN single point, 2 runs (16 atoms, 48 k-points, spin-polarised): 8.6 to 9.9 min each on 4 vCPUs (Intel Xeon).", "r²SCAN relaxation, 3 runs (spin-polarised): from 48 s (16 atoms, 180 k-points, 7 steps) to 1.9 min (32 atoms, 90 k-points, 6 steps) on 16 vCPUs, summing to 3.7 min.", "r²SCAN single point (16 atoms, 144 k-points, light settings): 19 s on 4 vCPUs (Intel Xeon).", "r²SCAN single point, 20 runs (spin-polarised): from 7 s (16 atoms, 144 k-points, light settings) to 3.2 min (32 atoms, 480 k-points) on 16 vCPUs, summing to 14 min.", "r²SCAN single point with band energies (32 atoms, 480 k-points, bands at 116 k-points, spin-polarised): 6.7 min on 16 vCPUs (Intel Xeon).", "r²SCAN single point with density of states (32 atoms, 54 k-points, 432-point k-mesh for the density of states, spin-polarised): 79 s on 16 vCPUs (AMD EPYC).", "r²SCAN+SOC single point with density of states (32 atoms, 54 k-points, 432-point k-mesh for the density of states): 6.5 min on 16 vCPUs (Intel Xeon).", "Together these used 9.9 vCPU-hours."]}}